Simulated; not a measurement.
{"formula": "Sc3SiTe2", "space_group": "C2/m", "property": "Bader charges", "method": {"name": "r²SCAN, with Bader's analysis of the density", "program": "our DFT code", "known_error": "In our tests on over 100 crystals, our DFT code's and VASP's mean charges of an element differed by 0.01 e in the median, and by about 0.3 e at most, in perchlorates, where our DFT code's match a calculation with all the electrons."}, "notes": ["A Bader charge is not an oxidation state: in a salt it's usually smaller, and in an alloy it also counts how the atoms share the space.", "Our own script averages the atoms' charges, and gives any maximum of the density on a bond between two like atoms of a non-metal or metalloid to those atoms.", "Electrons between the atoms, as in an electride, count as an atom's unless the density has a maximum there.", "The values leave out spin–orbit coupling."], "values": {"mean_charges_e": {"Sc": 1.58, "Si": -2.05, "Te": -1.34}, "mean_basin_volumes_Å3": {"Sc": 12.1, "Si": 32.4, "Te": 37.4}}, "structure": {"cell": {"a": 7.023, "b": 12.166, "c": 7.117, "beta": 109.2}, "sites": [["Sc", "4i", 0.285, 0, 0.782], ["Sc", "8j", 0.2465, 0.3214, 0.7772], ["Si", "4g", 0, 0.3322, 0], ["Te", "2a", 0, 0, 0], ["Te", "2d", 0, 0.5, 0.5], ["Te", "4h", 0, 0.1602, 0.5]], "relaxed_in": "r²SCAN", "starting_structure": "a calculated one from the Alexandria database"}, "ground_state": {"method": "r²SCAN", "program": "our DFT code", "energy_above_hull_meV_per_atom": 3, "magnetic_order": "none"}, "run_times": {"this_property": ["Our DFT code, r²SCAN single point with Bader charges (12 atoms, 288 k-points): 16 s on 16 vCPUs (AMD EPYC)."]}}